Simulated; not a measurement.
{"formula": "ZrTi5", "space_group": "P-62m", "property": "orbital make-up of the electronic states", "method": {"name": "r²SCAN, with Löwdin's projections of the states", "program": "our DFT code", "known_error": "In our tests on 61 crystals, our DFT code and VASP agreed within 0.05 eV on a centre and 1 point on a share nine times in ten, but another choice of orbitals often changes a share by 10 to 60% of itself, and typically moves a centre by 0.1 eV, or by 0.3 for an early metal's d and 0.7 for a metal's p."}, "notes": ["Our DFT code projects the states on free atoms' orbitals, made orthogonal by Löwdin's method, and our own script averages over energy, so counts and shares are approximate.", "A shell's centre is the mean energy of the middle 80% of its filled states, over all its element's atoms, and its marks are the means around their 10% and 90% points. Its count includes its share of the bonds, so a formally empty shell has one too.", "Energies are from the Fermi level, and states are counted down to −17 eV. A shell may have gaps between its marks, so its centre is a mean and needn't be a level. Weight in a distant band can pull a mark far out, and the centre too.", "Densities of states are of both spins, and are converged to about 5%, except beside narrow peaks and in dips. Those at the Fermi level are averaged over about 0.1 eV, so beside a steep edge they take in its tail.", "The rest of the states lies in shells that aren't named, such as most elements' outer s, or in no orbital, as between the atoms. Most metals' empty p shells aren't projected on, so their neighbours' counts and shares take in part of that weight."], "caution": "The crystal's structure or ground state is in some doubt; see the notes after the results.", "structure": {"cell": {"a": 5.195, "c": 4.709}, "sites": [["Zr", "1a", 0, 0, 0], ["Ti", "2c", "1/3", "2/3", 0], ["Ti", "3g", 0.3534, 0, 0.5]], "relaxed_in": "r²SCAN", "starting_structure": "a calculated one from the Open Quantum Materials Database"}, "values": {"filled_shells": {"Zr 4d": {"electrons_per_atom": 3.4, "centre_eV": -1.71, "lower_mark_eV": -3.0, "upper_mark_eV": -0.6}, "Ti 3d": {"electrons_per_atom": 2.9, "centre_eV": -1.34, "lower_mark_eV": -2.6, "upper_mark_eV": -0.4}}, "states_at_the_fermi_level_per_eV_per_atom": 0.93, "mean_states_per_eV_per_atom_in_ranges_from_the_fermi_level": {"−1.5 to 0 eV": 1.21, "−0.3 to 0 eV": 0.85, "0 to 0.3 eV": 1.29, "0 to 1.5 eV": 1.87}, "shares_at_the_fermi_level_percent": {"Ti 3d": 82, "Zr 4d": 9, "the rest": 9}, "states_at_the_fermi_level_per_eV_per_atom_of_its_element": {"Zr 4d": 0.49, "Ti 3d": 0.92}}, "ground_state": {"method": "r²SCAN", "program": "our DFT code", "energy_above_hull_meV_per_atom": 43, "magnetic_order": "none"}, "notes_on_the_results": {"notes": ["Within 1.5 eV of the Fermi level the density of states, per eV and atom and averaged over about 0.1 eV, is highest (2.41) at +1.15 eV. Within 1.5 eV of the Fermi level it is lowest (0.79) at −0.45 eV.", "The remaining notes are on the crystal's structure and ground state.", "Another structure of this formula, one from OQMD in space group C2/c, lies 16 meV per atom below the crystal."]}, "run_times": {"this_property": ["Our DFT code, r²SCAN single point with density of states (6 atoms, 8×8×8 k-mesh, 3,150-point k-mesh for the density of states): 48 s on 4 vCPUs (AMD EPYC)."]}}